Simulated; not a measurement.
{"formula": "TlCo2Se2", "space_group": "I4/mmm", "property": "Bader charges", "method": {"name": "r²SCAN, with Bader's analysis of the density", "program": "our DFT code", "known_error": "In our tests on over 100 crystals, our DFT code's and VASP's mean charges of an element differed by 0.01 e in the median, and by about 0.3 e at most, in perchlorates, where our DFT code's match a calculation with all the electrons."}, "notes": ["A Bader charge is not an oxidation state: in a salt it's usually smaller, and in an alloy it also counts how the atoms share the space.", "Our own script averages the atoms' charges, and gives any maximum of the density on a bond between two like atoms of a non-metal or metalloid to those atoms.", "The values leave out spin–orbit coupling.", "The remaining notes are on the crystal's structure and ground state.", "r²SCAN's large moments can open a gap in a chalcogenide or pnictide of Fe, Co or Ni that is really a metal, as FeSe is, though a real gap may also be over twice as wide.", "r²SCAN can choose the wrong magnetic order, or give one to a crystal that really has none.", "r²SCAN puts the magnetic metals Cr, Fe and Co too low in energy beside many of their compounds, so this crystal's energy above the hull may be too high."], "caution": "The crystal's structure or ground state is in some doubt; see the notes after the results.", "structure": {"cell": {"a": 3.776, "c": 14.705}, "sites": [["Tl", "2a", 0, 0, 0], ["Co", "4d", 0, 0.5, 0.25], ["Se", "4e", 0, 0, 0.3539]], "relaxed_in": "r²SCAN", "starting_structure": "a measured one from the Crystallography Open Database"}, "values": {"mean_charges_e": {"Tl": 0.58, "Co": 0.52, "Se": -0.81}, "mean_basin_volumes_Å3": {"Tl": 28.4, "Co": 12.5, "Se": 25.7}}, "ground_state": {"method": "r²SCAN", "program": "our DFT code", "energy_above_hull_meV_per_atom": 46, "magnetic_order": "antiferromagnetic"}, "notes_on_the_results": {"notes": ["The remaining notes are on the crystal's structure and ground state.", "Its volume ends 6% larger and its cell's c ends 9% longer than in the measured structure from which it began, which is beyond the usual error.", "In its magnetic order, a distortion shifts atoms by up to 0.08 Å, which is averaged out in the structure that is given."]}, "run_times": {"this_property": ["Our DFT code, r²SCAN single point with Bader charges (20 atoms, 288 k-points, spin-polarised): 1.9 min on 16 vCPUs (AMD EPYC)."]}}